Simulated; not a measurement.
{"formula": "CeCu5Sn", "space_group": "Pnma", "property": "magnetic ground state among collinear orders", "method": {"name": "r²SCAN", "program": "dft", "known_error": "On compounds of Ce, Yb and the actinides in our tests, it told rightly whether a magnet has a net moment or is an antiferromagnet in 29 of 41, and gave moments to 30 of 43 that have no magnetic order. Its competing phases and elements may have used any of our builds. Put on one zero, their energies agreed within 0.13 meV per atom in nine of ten, but about one magnetic run in fifty ended in another state."}, "notes": ["The moments are spins alone, and a site's is that within a sphere whose radius is about 0.4 of its atom's shortest bond.", "The values with spin–orbit coupling rest on a further run, with no atom moved and the spins started along c. All the others leave it out. A small change in Ce's spin doesn't show that the coupling matters little.", "r²SCAN leaves the 4f electron of trivalent Ce at the Fermi level, which can make an insulator a metal. A partly filled 4f shell has several states in r²SCAN, and a calculation can end in one that is up to 0.1 eV per atom above the lowest.", "r²SCAN can give a metal moments that are too large, or that the real one lacks, and can choose the wrong order.", "The moment on Ce is the spin alone, without the orbital moment, which opposes the spin and is usually larger."], "caution": "Some of these results are doubtful; see the notes after them.", "structure": {"cell": {"a": 8.278, "b": 5.048, "c": 10.558}, "sites": [["Ce", "4c", 0.2455, 0.25, 0.0587], ["Cu", "4c", 0.0805, 0.25, 0.5167], ["Cu", "4c", 0.1781, 0.25, 0.7448], ["Cu", "4c", 0.4332, 0.25, 0.6068], ["Cu", "8d", 0.0707, 0.5004, 0.3124], ["Sn", "4c", 0.361, 0.25, 0.3604]], "relaxed_in": "r²SCAN", "starting_structure": "a calculated one from the Materials Project"}, "values": {"magnetic_order": "antiferromagnetic", "kind_of_order_is_decided_in_this_method": false, "net_moment_μB_per_formula_unit": 0.0, "site_moments_μB": {"Ce": [0.88, -0.88]}, "with_spin_orbit": {"sizes_of_spin_moments_μB": {"Ce": 0.86}}, "without_it_on_the_same_k_points": {"sizes_of_spin_moments_μB": {"Ce": 0.88}}, "list_of_orders": [{"order": "the ground state's order (spins opposed in none of the Ce–Ce pairs at 4.94 Å and all at 5.78 Å)", "energy_meV_per_magnetic_atom": -5.3}, {"order": "spins opposed in all of the Ce–Ce pairs at 4.94 Å and none at 5.78 Å", "energy_meV_per_magnetic_atom": -2.3}, {"order": "spins opposed in all of the Ce–Ce pairs at 4.94 Å and all at 5.78 Å", "energy_meV_per_magnetic_atom": -1.9}, {"order": "parallel spins", "energy_meV_per_magnetic_atom": 0}]}, "ground_state": {"method": "r²SCAN", "program": "dft", "energy_above_hull_meV_per_atom": 17}, "notes_on_the_results": {"notes": ["By their coarse meshes of k-points, the list's energies can be several meV off.", "The magnetic order is undecided, since a search that included doubled cells couldn't be completed, and an order in one may lie lower. The values are for the lowest order that was found without doubling the cell. Within the cell too, the lowest states are too close to rank with confidence. Spins are parallel out to 5.07 Å, and opposed in all of the Ce–Ce pairs at 5.78 Å and in all at 5.85 Å. The spins form alternating (110) layers, 2.2 Å apart.", "This is the lowest state found from six collinear starts. The list's distances and energies, per Ce, are from rougher runs with fewer k-points, on the structure relaxed from parallel spins. With the full k-points, and relaxed only where that promised a gain, this state lies 2.7 meV per Ce below parallel spins. Relaxing this order promised next to no gain, so its structure is the one to which the parallel start relaxed. The list leaves out further states, from +1.8 up."]}}